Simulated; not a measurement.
{"formula": "Cu2RuO5", "space_group": "P4mm", "property": "spontaneous polarisation and its reversal", "method": {"name": "r²SCAN+rVV10, with a search for a non-polar structure from which the Berry phase could be followed, at 0 K", "program": "The DFT code, with our own scripts for that search", "known_error": "The error of these figures isn't known, since our tests against measurement counted no such run."}, "notes": ["Those differ slightly, which adds to the error of any difference between the runs, and can by itself fail a check.", "The remaining notes are on the crystal's structure and ground state.", "r²SCAN binds monovalent Cu in oxides too weakly against divalent Cu and the metal, by about 0.1 eV for each Cu atom in our test against measurement. So it makes Cu₂O unstable against CuO and Cu, though the real one is stable.", "Without a U, the gap in r²SCAN+rVV10 of a compound with moments on an open d shell can be several times too narrow.", "r²SCAN+rVV10 can choose the wrong magnetic order, or give one to a crystal that really has none."], "caution": "Some of these results are doubtful; see the notes after them.", "values": {"spontaneous_polarisation_μC_per_cm2": null, "switching_barrier_upper_bound_meV_per_atom": null, "polar_well_depth_upper_bound_meV_per_atom": null, "ideal_switching_field_upper_bound_MV_per_cm": null}, "structure": {"cell": {"a": 5.375, "c": 4.867}, "sites": [["Cu", "2c", 0.5, 0, 0], ["Ru", "1a", 0, 0, 0.1896], ["O", "1a", 0, 0, 0.5296], ["O", "4d", 0.2285, 0.2285, 0.0364]], "relaxed_in": "r²SCAN+rVV10", "starting_structure": "a calculated one from the Alexandria database"}, "ground_state": {"method": "r²SCAN+rVV10", "program": "dft", "energy_above_hull_meV_per_atom": 179, "magnetic_order": "antiferromagnetic"}, "notes_on_the_results": {"notes": ["No polarisation or barrier is given. The reference is a non-polar structure halfway to the reversed crystal, but it came out with no gap, or one under 0.15 eV, which in a magnet may be a failing of the calculation. Each atom is taken straight to a nearby place of its kind in the reversed copy, so routes on which a group turns far, and most on which layers slide, aren't tried.", "Relaxed with its symmetry held, the reference has space group P4/mmm, and came out 173 meV per atom above the crystal.", "With its own axes and origin, it has a = 5.499 Å and c = 3.703 Å, with Cu at 2e (0, 0.5, 0.5), Ru at 1b (0, 0, 0.5), O at 1a (0, 0, 0) and O at 4k (0.2452, 0.2452, 0.5).", "The calculations for this reference didn't settle, so no depth is given for the polar well.", "The search went on to far references, which take a large shear, or a shift of over 1.2 Å for some atom or 0.56 Å as a root mean square, but any that DFT was given couldn't be relaxed, or changed too far as it relaxed.", "The remaining notes are on the crystal's structure and ground state.", "The crystal's relaxation began in space group Cm with 8 atoms in the primitive cell, and ended within 0.03 Å of the higher symmetry of space group P4mm."]}, "run_times": {"this_property": ["r²SCAN+rVV10 relaxation, 3 runs (8 atoms): from 10 s (350 k-points, spin-polarised, 4 steps) to 20 s (770 k-points, 6 steps) on 16 vCPUs (AMD EPYC), summing to 48 s.", "r²SCAN+rVV10 single point (8 atoms, 784 k-points, spin-polarised): 12 s on 16 vCPUs (AMD EPYC).", "r²SCAN+rVV10 relaxation, unconverged (8 atoms, 128 k-points, spin-polarised, 30 steps): 25 min on 16 vCPUs (AMD EPYC).", "r²SCAN+rVV10 relaxation, 4 runs (8 atoms, spin-polarised): from 2.2 min (150 k-points, 5 steps) to 8.8 min (320 k-points, 8 steps) on 16 vCPUs (AMD EPYC), summing to 22 min.", "Together these used 13 vCPU-hours."]}}